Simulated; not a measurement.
{"formula": "Y2SiO5", "space_group": "P2_1/c", "property": "point defect", "of": {"defect": "P on Si's site"}, "method": {"name": "HSE06 supercell at one k-point, with the atoms held where r²SCAN left them after a search in PBEsol, and corrected for its size", "program": "VASP 6.6.1, with our DFT code for the band gap and the permittivities, and pydefect 0.10.1 for the correction", "known_error": "Twenty donors' levels were 0.13 eV from measured ones on average, but the eight deeper than 0.1 eV were 0.3 off and the worst 1.2."}, "notes": ["Charges from +1 to −3 were calculated, in a supercell of 64 atoms whose images lie 9.6 Å apart. There, at one mean-value k-point, away from Γ, VASP relaxed 19 defect structures with PBEsol, and then, with r²SCAN, the best at each charge that the defect held. A relaxation stops, often at its first step in the second functional, once it is predicted to gain under 4 meV more in the first or 8 meV in the second, and that gain is counted. One that runs out of steps may have up to 50 meV left. The size correction (after Kumagai and Oba) uses a static permittivity of 12.0 to 13.8 by axis.", "Only the nearest neighbours are listed, so longer bonds may be left out.", "The remaining notes are on the crystal's structure and ground state.", "The gap in r²SCAN is typically 20 to 30% too narrow, by our tests."], "caution": "Some of these results are doubtful; see the notes after them.", "structure": {"cell": {"a": 9.051, "b": 6.872, "c": 6.689, "beta": 106.13}, "sites": [["Y", "4e", 0.0268, 0.1253, 0.2325], ["Y", "4e", 0.3763, 0.1394, 0.0621], ["Si", "4e", 0.2995, 0.5884, 0.0277], ["O", "4e", 0.1153, 0.6352, 0.9922], ["O", "4e", 0.1139, 0.119, 0.94], ["O", "4e", 0.292, 0.0713, 0.3404], ["O", "4e", 0.3747, 0.0487, 0.728], ["O", "4e", 0.3961, 0.7188, 0.5216]], "relaxed_in": "r²SCAN", "starting_structure": "a calculated one from the Open Quantum Materials Database"}, "values": {"host_band_gap_eV": 6.52, "stable_charges": null, "transition_levels": [{"charges": "+1/-1", "above_valence_band_eV": 5.11, "below_conduction_band_eV": 1.41}, {"charges": "-1/-3", "above_valence_band_eV": null, "below_conduction_band_eV": null}]}, "ground_state": {"method": "r²SCAN", "program": "our DFT code", "energy_above_hull_meV_per_atom": 12, "magnetic_order": "none"}, "notes_on_the_results": {"notes": ["VASP then ran HSE06 on five of the defect's structures and on the perfect cell, with the atoms held. Those are the states that were stable in r²SCAN or might become so, and the hybrid hasn't tested any other charge. The valence-band top is the perfect cell's highest level, moved by r²SCAN's step from its k-point to the true top, and the gap of 6.5 eV is HSE06's by our DFT code.", "The study in r²SCAN has these doubts. At a charge of −3, but for the move of the conduction-band bottom to HSE06's, electrons are bound hardly more deeply than in the perfect crystal, if at all, and may lie on the host. So that charge isn't counted. Whether a charge more negative than −1 is stable isn't known, since that turns on an energy that this method can't give. The hybrid ran only on its structures, so a level beside a charge of −3 isn't settled here either.", "As the Fermi level rises through the gap, the defect's charge seems to go from +1 to −1, then −3. (+1/−1) lies 5.11 eV above the valence-band top and 1.41 eV below the conduction-band bottom. It takes more than one electron at once (negative U), and there the charge 0 lies 1.04 eV higher. (−1/−3) isn't settled, and came out 6.34 eV above the valence-band top and 0.18 eV below the conduction-band bottom. It takes more than one electron at once (negative U), and there the charge −2 lies 0.14 eV higher.", "Counting from the valence-band top, the study from r²SCAN's energies, in the same gap, has (+1/−1) at 5.06 eV; (−1/−3) at 6.28 eV. Not all of that study's levels are settled.", "At a charge of +1, it has 4 O at 1.51 to 1.56 Å, where Si had 4 O at 1.59 to 1.65 Å. At a charge of −1, it has 3 O at 1.57 to 1.62 Å, where Si had 4 O at 1.59 to 1.65 Å (of which 1 O is now 2.98 Å away), and lies 1.1 Å off the site. At a charge of −3, it has 2 O at 1.66 to 1.74 Å, where Si had 4 O at 1.59 to 1.65 Å (of which 2 O are now 2.43 to 2.60 Å away), and lies 0.6 Å off the site, and one O atom has moved 1.4 Å off its site.", "That near the conduction-band bottom, and at so high a charge, (−1/−3) may not lie in the gap at all, given the error of the correction for the cell's size.", "HSE06 often makes so wide a gap too narrow, by a few tenths of an eV or, in the widest, by over 2 eV, so levels may lie further from one edge or both than is given, and one just inside the true gap may be missed.", "The remaining notes are on the crystal's structure and ground state.", "The crystal lies 12 meV per atom above another structure of this formula, a measured one (COD 1542007) in space group C2/c."]}, "run_times": {"this_property": ["Our DFT code, r²SCAN single point (32 atoms, 24 k-points): 12 s on 4 vCPUs (AMD EPYC).", "Our DFT code, HSE06 single point with band energies (32 atoms, 18 k-points, bands at 2 k-points): 91 s on 16 vCPUs (AMD EPYC).", "Our DFT code, r²SCAN single point with band energies (32 atoms, 54 k-points, bands at 4 k-points): 13 s on 16 vCPUs (AMD EPYC).", "Our DFT code, r²SCAN DFPT Γ-point phonons, permittivity and Born charges with their ground state (32 atoms, 24 k-points, further k-points of its own for the field's response): 72 s on 16 vCPUs (AMD EPYC).", "pydefect, finite-size charge corrections, 32 runs: 2 to 5 s each on 4 vCPUs (AMD EPYC), summing to 86 s.", "Its runs, timed or not, include those on the perfect crystal, and the semilocal search for the defect's structures."]}}